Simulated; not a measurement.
{"material": "amorphous Al₀.₉Nd₀.₁O₁.₀₉N₀.₂₇ on SiGe", "family": "amorphous insulators on silicon, germanium and other cubic channels", "design": {"channel": "SiGe", "host": "Al", "guest": "Nd", "share": 0.1, "nitrogen": 0.2}, "what": "one periodic stack of amorphous Al₀.₉Nd₀.₁O₁.₀₉N₀.₂₇ and SiGe(001), with two interfaces", "formula": "Al55Nd6Ge44N19O79Si44", "method": "A stack is periodic, with two abrupt interfaces on SiGe(001), and has no native oxide, interlayer, hydrogen or fixed charge. The insulator has just enough extra anions to take the electrons of the faces' cut bonds. The channel is an unstrained, ordered cell of eight atoms, and not a random alloy. The insulator was melted and quenched between the faces by the learned potential PET-MAD, with every mass set to 25 u, under restraints that keep the channel whole, its back bonds free of anions, the anions apart and the film unpolarised. Then r²SCAN relaxed it for up to about eight steps at one k-point, with the channel's inner planes held, and lined up the two sides by the potentials at their atoms. The insulator's edges are medians over 6 cells of the glass alone, which PET-MAD quenched and r²SCAN relaxed. They are from PBE0 with 1/ε∞ of exact exchange, in one snapshot of PET-MAD's zero-point and 300 K vibrations. The channel's edges are HSE06's at r²SCAN's lattice, with the valence edge raised as spin–orbit coupling raises r²SCAN's. The code is our DFT code, but for the channel's lattice and spin–orbit shift and the glass's ε∞, which are VASP's.", "check_against_measurements": {"summary": "This method failed its check, against internal photoemission from one group on 12 channels and photoemission from seven groups on silicon. Between channels, a change in the insulator's conduction edge over the channel's valence edge was 0.68 eV off (root mean square), where 0.5 was allowed and predicting no change gives 0.70. A change of insulator was 0.69 eV off for electrons, against 0.64, and 0.87 for holes, against 0.92. Without silica, both were about twice as far off as predicting no change. Against internal photoemission, the conduction edges of insulators other than silica lay 0.5 eV too low on silicon, on average, and 0.5 eV too high on germanium. Barriers for holes were 0.7 eV too high on average, and Al₂O₃'s and HfO₂'s on silicon 0.9 to 2.3 eV too high. Nine of the alloy channels weren't compared, SiGe among them. The channel's gap, which the barrier for electrons subtracts, is unchecked, as are the density, the permittivity and the bonds.", "properties": {}}, "known_limit": "Where our DFT code holds a lanthanide's 4f shell in the core, it uses pslibrary's PAW files with an added f projector. That projector was set by agreement with VASP, so a repeat in VASP isn't wholly independent.", "caveats": ["The potential feels no long-range field, and it sets where the ions near the interface end up, and so the interface's dipole. Melting eight pairs again in r²SCAN moved their mean barriers by up to 0.7 eV, and the standard errors leave that out.", "A stack has a gap if r²SCAN gives it over 0.3 eV at its one k-point. The others are averaged in, and the mean is unsound if they are the majority.", "The learned potential treated Nd as La. DFT has Nd with its 4f shell in the core, so the edges leave out any 4f levels.", "By our own rule, a cell is partly crystallised if its cations' strongest Bragg peak is over half a perfect crystal's. Glassy ones have 0.15 to 0.4 of it, and some lie between.", "The hybrid's gaps of these glasses can miss those of real films by about 2 eV either way. Silica's is 9.9 eV against a measured 8.9 (Afanas'ev and Stesmans, 2000)."], "this_stack": {"electron_barrier_ev": 1.568, "hole_barrier_ev": 3.303, "r2scan_gap_at_one_k_point_ev": 0.818}, "mean_of_all_stacks": {"electron_barrier_ev": 2.13, "hole_barrier_ev": 2.737, "percent_with_a_gap": 70.0}, "partly_crystallised": false, "strongest_bragg_peak_of_the_cations": 0.178, "mean_atom_of_the_channel_faces": {"bonds_to_insulator_anions": 1.938, "bonds_to_insulator_cations": 0.125, "bonds_along_the_face": 0.0, "share_with_under_four_bonds": 0.062}, "largest_force_left_ev_angstrom": 0.137, "quench_ps": 13.8, "structure_from_learned_potential": {"lattice_angstrom": [[11.106, 0.0, 0.0], [0.0, 11.106, 0.0], [0.0, 0.0, 31.683]], "sites_fractional": [["Si", 0.9789, 0.977, 0.4379], ["Ge", 0.2585, 0.2665, 0.4445], ["Si", 0.0251, 0.5109, 0.4341], ["Ge", 0.2128, 0.7543, 0.4436], ["Si", 0.5348, 0.0218, 0.4427], ["Ge", 0.7325, 0.2484, 0.4465], ["Si", 0.4865, 0.4788, 0.432], ["Ge", 0.7693, 0.7716, 0.4357], ["Si", 0.1304, 0.3738, 0.3929], ["Ge", 0.3807, 0.1204, 0.4005], ["Si", 0.1109, 0.8765, 0.3917], ["Ge", 0.3764, 0.6404, 0.3998], ["Si", 0.6207, 0.3657, 0.3923], ["Ge", 0.8777, 0.1328, 0.3998], ["Si", 0.6275, 0.887, 0.3939], ["Ge", 0.8786, 0.6204, 0.3941], ["Si", 0.0029, 0.2493, 0.3522], ["Ge", 0.2483, 0.0025, 0.353], ["Si", 0.9997, 0.7454, 0.3492], ["Ge", 0.2538, 0.5083, 0.3519], ["Si", 0.4973, 0.2427, 0.3509], ["Ge", 0.7534, 0.0095, 0.3512], ["Si", 0.5046, 0.7549, 0.3526], ["Ge", 0.745, 0.4984, 0.3511], ["Si", 0.1223, 0.125, 0.3067], ["Ge", 0.3778, 0.375, 0.3067], ["Si", 0.1223, 0.625, 0.3067], ["Ge", 0.3778, 0.875, 0.3067], ["Si", 0.6223, 0.125, 0.3067], ["Ge", 0.8778, 0.375, 0.3067], ["Si", 0.6223, 0.625, 0.3067], ["Ge", 0.8778, 0.875, 0.3067], ["Si", 0.0027, 0.0, 0.2629], ["Ge", 0.2472, 0.25, 0.2629], ["Si", 0.0027, 0.5, 0.2629], ["Ge", 0.2472, 0.75, 0.2629], ["Si", 0.5027, 0.0, 0.2629], ["Ge", 0.7472, 0.25, 0.2629], ["Si", 0.5027, 0.5, 0.2629], ["Ge", 0.7472, 0.75, 0.2629], ["Si", 0.1223, 0.375, 0.2191], ["Ge", 0.3778, 0.125, 0.2191], ["Si", 0.1223, 0.875, 0.2191], ["Ge", 0.3778, 0.625, 0.2191], ["Si", 0.6223, 0.375, 0.2191], ["Ge", 0.8778, 0.125, 0.2191], ["Si", 0.6223, 0.875, 0.2191], ["Ge", 0.8778, 0.625, 0.2191], ["Si", 0.0027, 0.25, 0.1753], ["Ge", 0.2472, 0.0, 0.1753], ["Si", 0.0027, 0.75, 0.1753], ["Ge", 0.2472, 0.5, 0.1753], ["Si", 0.5027, 0.25, 0.1753], ["Ge", 0.7472, 0.0, 0.1753], ["Si", 0.5027, 0.75, 0.1753], ["Ge", 0.7472, 0.5, 0.1753], ["Si", 0.1223, 0.125, 0.1315], ["Ge", 0.3778, 0.375, 0.1315], ["Si", 0.1223, 0.625, 0.1315], ["Ge", 0.3778, 0.875, 0.1315], ["Si", 0.6223, 0.125, 0.1315], ["Ge", 0.8778, 0.375, 0.1315], ["Si", 0.6223, 0.625, 0.1315], ["Ge", 0.8778, 0.875, 0.1315], ["Si", 0.0044, 0.9973, 0.0865], ["Ge", 0.2579, 0.2398, 0.0905], ["Si", 0.0099, 0.4949, 0.0865], ["Ge", 0.2483, 0.7485, 0.0851], ["Si", 0.5097, 0.9941, 0.0864], ["Ge", 0.7561, 0.2413, 0.0842], ["Si", 0.5104, 0.4969, 0.0899], ["Ge", 0.7544, 0.7439, 0.0858], ["Si", 0.1323, 0.3549, 0.0474], ["Ge", 0.3945, 0.1302, 0.0451], ["Si", 0.1285, 0.8833, 0.0403], ["Ge", 0.3833, 0.6119, 0.0466], ["Si", 0.6362, 0.3839, 0.0449], ["Ge", 0.8786, 0.1029, 0.0363], ["Si", 0.6147, 0.8554, 0.0411], ["Ge", 0.906, 0.6361, 0.0411], ["Si", 0.0385, 0.2131, 0.0017], ["Ge", 0.2612, 0.0182, 0.9982], ["Si", 0.9995, 0.7861, 0.9903], ["Ge", 0.2778, 0.4626, 0.0051], ["Si", 0.4982, 0.2798, 0.0037], ["Ge", 0.7573, 0.937, 0.9901], ["Si", 0.5113, 0.7058, 0.9972], ["Ge", 0.7577, 0.5266, 0.0003], ["Al", 0.9548, 0.599, 0.8287], ["N", 0.7521, 0.4919, 0.7571], ["O", 0.2793, 0.5039, 0.8049], ["O", 0.3225, 0.1222, 0.868], ["Al", 0.1901, 0.3704, 0.6294], ["O", 0.2908, 0.5597, 0.5206], ["O", 0.4444, 0.0917, 0.5859], ["O", 0.688, 0.0913, 0.6316], ["Al", 0.2875, 0.463, 0.7151], ["Al", 0.1155, 0.9397, 0.5181], ["O", 0.5316, 0.9151, 0.7896], ["O", 0.5084, 0.1778, 0.8102], ["O", 0.8828, 0.8764, 0.456], ["O", 0.4412, 0.0732, 0.7339], ["O", 0.0925, 0.5787, 0.8597], ["Al", 0.9009, 0.8872, 0.7208], ["Al", 0.8341, 0.0167, 0.6402], ["Al", 0.2467, 0.6822, 0.9453], ["Al", 0.8053, 0.1752, 0.7184], ["Al", 0.7018, 0.5581, 0.8096], ["O", 0.2948, 0.3711, 0.6711], ["Al", 0.1132, 0.9969, 0.7665], ["Al", 0.1435, 0.4837, 0.7743], ["O", 0.7995, 0.3526, 0.6149], ["O", 0.9698, 0.3038, 0.9719], ["Nd", 0.032, 0.4312, 0.9222], ["Al", 0.6664, 0.2537, 0.6345], ["N", 0.3965, 0.3678, 0.9786], ["Al", 0.171, 0.2135, 0.5469], ["O", 0.6684, 0.5168, 0.5475], ["O", 0.5552, 0.4796, 0.8178], ["Al", 0.9144, 0.3651, 0.5171], ["O", 0.9898, 0.4511, 0.4791], ["O", 0.1413, 0.1249, 0.9757], ["O", 0.4924, 0.7121, 0.5217], ["Al", 0.2077, 0.0913, 0.8329], ["Al", 0.6146, 0.0686, 0.5805], ["O", 0.7725, 0.6022, 0.6285], ["Al", 0.5382, 0.791, 0.8248], ["Al", 0.6834, 0.9829, 0.7876], ["O", 0.8509, 0.708, 0.5542], ["O", 0.9336, 0.2569, 0.7415], ["O", 0.9074, 0.6873, 0.7814], ["Al", 0.0974, 0.2262, 0.7474], ["Nd", 0.7675, 0.6819, 0.9092], ["Al", 0.226, 0.1263, 0.9176], ["O", 0.4269, 0.5446, 0.7334], ["O", 0.212, 0.2891, 0.9154], ["O", 0.8044, 0.2901, 0.814], ["N", 0.2031, 0.8022, 0.4996], ["N", 0.1759, 0.0459, 0.5621], ["O", 0.1025, 0.7521, 0.9531], ["Nd", 0.9234, 0.1239, 0.8424], ["O", 0.5711, 0.7565, 0.6725], ["O", 0.3745, 0.3956, 0.4517], ["Al", 0.4568, 0.9001, 0.9342], ["Al", 0.7995, 0.5711, 0.5737], ["Al", 0.8623, 0.8339, 0.8122], ["N", 0.2976, 0.9345, 0.6465], ["O", 0.1934, 0.3548, 0.7461], ["N", 0.1672, 0.5838, 0.7276], ["Al", 0.1912, 0.7493, 0.7478], ["O", 0.6697, 0.3638, 0.892], ["Al", 0.4367, 0.668, 0.8948], ["O", 0.2716, 0.2859, 0.5892], ["Al", 0.5275, 0.8716, 0.5283], ["O", 0.4212, 0.6803, 0.8257], ["O", 0.9203, 0.5328, 0.6912], ["O", 0.4853, 0.944, 0.4812], ["Al", 0.4459, 0.2583, 0.5846], ["O", 0.5137, 0.3182, 0.7357], ["N", 0.3383, 0.8185, 0.7297], ["O", 0.3826, 0.5115, 0.8868], ["O", 0.5819, 0.6049, 0.8921], ["N", 0.2264, 0.5221, 0.9536], ["Al", 0.6431, 0.9671, 0.8849], ["O", 0.1632, 0.1055, 0.7192], ["Nd", 0.0653, 0.6293, 0.53], ["Al", 0.7314, 0.7453, 0.654], ["O", 0.276, 0.7159, 0.8893], ["Al", 0.9392, 0.2724, 0.601], ["O", 0.1211, 0.7325, 0.6598], ["O", 0.023, 0.9558, 0.6416], ["O", 0.8326, 0.5224, 0.95], ["O", 0.7101, 0.7118, 0.482], ["O", 0.6359, 0.6355, 0.9822], ["N", 0.8172, 0.5292, 0.8508], ["N", 0.4187, 0.7408, 0.9528], ["Al", 0.3281, 0.3964, 0.9247], ["Nd", 0.0984, 0.8386, 0.8701], ["O", 0.9186, 0.2902, 0.8864], ["O", 0.3891, 0.8682, 0.5584], ["O", 0.9083, 0.1135, 0.6026], ["N", 0.7644, 0.3159, 0.4981], ["Nd", 0.3462, 0.1572, 0.6775], ["O", 0.1177, 0.0531, 0.8809], ["Al", 0.3889, 0.9437, 0.7621], ["Al", 0.2318, 0.6629, 0.6276], ["Al", 0.8481, 0.619, 0.7348], ["O", 0.2191, 0.7075, 0.5768], ["Al", 0.6335, 0.3582, 0.5327], ["O", 0.6695, 0.7135, 0.813], ["O", 0.4611, 0.3091, 0.8937], ["O", 0.5925, 0.2149, 0.971], ["Al", 0.1386, 0.8932, 0.6719], ["O", 0.5053, 0.2771, 0.6367], ["O", 0.0124, 0.2664, 0.5489], ["Al", 0.5375, 0.4557, 0.8745], ["O", 0.5828, 0.1138, 0.8894], ["O", 0.9971, 0.4652, 0.7915], ["Al", 0.5973, 0.2479, 0.919], ["N", 0.2379, 0.2827, 0.501], ["O", 0.0624, 0.0268, 0.476], ["O", 0.6251, 0.5121, 0.6813], ["N", 0.8718, 0.8387, 0.9663], ["N", 0.0712, 0.8732, 0.7279], ["Al", 0.4296, 0.5467, 0.7913], ["O", 0.9155, 0.7492, 0.8579], ["O", 0.0029, 0.9285, 0.8111], ["O", 0.3705, 0.6614, 0.6559], ["N", 0.6639, 0.933, 0.5531], ["O", 0.4678, 0.3585, 0.5394], ["O", 0.9194, 0.4787, 0.5575], ["Al", 0.0696, 0.5885, 0.6799], ["O", 0.1072, 0.6243, 0.4522], ["Al", 0.8132, 0.859, 0.563], ["O", 0.8029, 0.9015, 0.7644], ["O", 0.1481, 0.5252, 0.6336], ["O", 0.0555, 0.2978, 0.6357], ["O", 0.8245, 0.7506, 0.7008], ["O", 0.5118, 0.8565, 0.8779], ["Al", 0.0323, 0.0131, 0.5911], ["O", 0.1792, 0.73, 0.8044], ["Al", 0.3927, 0.8208, 0.6753], ["O", 0.6212, 0.1316, 0.4586], ["Al", 0.871, 0.3771, 0.7743], ["Al", 0.328, 0.723, 0.5344], ["O", 0.7961, 0.8656, 0.6235], ["O", 0.6894, 0.1176, 0.7551], ["O", 0.6272, 0.2325, 0.5712], ["Al", 0.804, 0.371, 0.8622], ["N", 0.0948, 0.1522, 0.7983], ["N", 0.7365, 0.302, 0.6889], ["Al", 0.503, 0.6123, 0.6856], ["Al", 0.3423, 0.4145, 0.509], ["Al", 0.64, 0.4008, 0.7218], ["N", 0.3272, 0.0025, 0.9447], ["O", 0.6311, 0.9252, 0.9406], ["Al", 0.5385, 0.1805, 0.7583], ["Al", 0.7891, 0.4593, 0.6599], ["N", 0.749, 0.9555, 0.8418], ["O", 0.8536, 0.032, 0.696], ["Al", 0.4617, 0.1788, 0.8594], ["O", 0.5583, 0.501, 0.4757], ["Al", 0.6102, 0.6172, 0.5068], ["Al", 0.3211, 0.9804, 0.5885], ["O", 0.2599, 0.9775, 0.7961], ["O", 0.9733, 0.9131, 0.5517], ["Al", 0.2413, 0.6244, 0.8413]]}, "structure_after_r2scan": {"lattice_angstrom": [[11.106, 0.0, 0.0], [0.0, 11.106, 0.0], [0.0, 0.0, 31.683]], "sites_fractional": [["Si", 0.9722, 0.9775, 0.4362], ["Ge", 0.251, 0.2686, 0.4432], ["Si", 0.0179, 0.5125, 0.433], ["Ge", 0.2037, 0.7559, 0.4428], ["Si", 0.5267, 0.0214, 0.4415], ["Ge", 0.7218, 0.25, 0.4458], ["Si", 0.4774, 0.4804, 0.4317], ["Ge", 0.7621, 0.7734, 0.4349], ["Si", 0.1248, 0.3748, 0.3925], ["Ge", 0.3735, 0.1218, 0.4006], ["Si", 0.1055, 0.877, 0.3906], ["Ge", 0.3711, 0.6441, 0.4003], ["Si", 0.6129, 0.3674, 0.3921], ["Ge", 0.8717, 0.1368, 0.4003], ["Si", 0.6231, 0.8877, 0.3935], ["Ge", 0.8704, 0.6209, 0.3943], ["Si", 0.9999, 0.2488, 0.3516], ["Ge", 0.2461, 0.0007, 0.3522], ["Si", 0.9961, 0.7428, 0.3489], ["Ge", 0.2523, 0.5076, 0.3518], ["Si", 0.494, 0.2413, 0.3505], ["Ge", 0.7519, 0.0088, 0.351], ["Si", 0.5023, 0.7546, 0.3522], ["Ge", 0.7417, 0.4959, 0.3505], ["Si", 0.1223, 0.125, 0.3067], ["Ge", 0.3778, 0.375, 0.3067], ["Si", 0.1223, 0.625, 0.3067], ["Ge", 0.3778, 0.875, 0.3067], ["Si", 0.6223, 0.125, 0.3067], ["Ge", 0.8778, 0.375, 0.3067], ["Si", 0.6223, 0.625, 0.3067], ["Ge", 0.8778, 0.875, 0.3067], ["Si", 0.0027, 0.0, 0.2629], ["Ge", 0.2472, 0.25, 0.2629], ["Si", 0.0027, 0.5, 0.2629], ["Ge", 0.2472, 0.75, 0.2629], ["Si", 0.5027, 0.0, 0.2629], ["Ge", 0.7472, 0.25, 0.2629], ["Si", 0.5027, 0.5, 0.2629], ["Ge", 0.7472, 0.75, 0.2629], ["Si", 0.1223, 0.375, 0.2191], ["Ge", 0.3778, 0.125, 0.2191], ["Si", 0.1223, 0.875, 0.2191], ["Ge", 0.3778, 0.625, 0.2191], ["Si", 0.6223, 0.375, 0.2191], ["Ge", 0.8778, 0.125, 0.2191], ["Si", 0.6223, 0.875, 0.2191], ["Ge", 0.8778, 0.625, 0.2191], ["Si", 0.0027, 0.25, 0.1753], ["Ge", 0.2472, 0.0, 0.1753], ["Si", 0.0027, 0.75, 0.1753], ["Ge", 0.2472, 0.5, 0.1753], ["Si", 0.5027, 0.25, 0.1753], ["Ge", 0.7472, 0.0, 0.1753], ["Si", 0.5027, 0.75, 0.1753], ["Ge", 0.7472, 0.5, 0.1753], ["Si", 0.1223, 0.125, 0.1315], ["Ge", 0.3778, 0.375, 0.1315], ["Si", 0.1223, 0.625, 0.1315], ["Ge", 0.3778, 0.875, 0.1315], ["Si", 0.6223, 0.125, 0.1315], ["Ge", 0.8778, 0.375, 0.1315], ["Si", 0.6223, 0.625, 0.1315], ["Ge", 0.8778, 0.875, 0.1315], ["Si", 0.0047, 0.998, 0.0878], ["Ge", 0.2549, 0.2428, 0.0904], ["Si", 0.006, 0.4969, 0.0867], ["Ge", 0.2473, 0.7504, 0.0855], ["Si", 0.5048, 0.9973, 0.0859], ["Ge", 0.7515, 0.2457, 0.0848], ["Si", 0.5078, 0.4991, 0.0889], ["Ge", 0.7512, 0.7471, 0.0851], ["Si", 0.128, 0.3592, 0.0478], ["Ge", 0.3884, 0.1328, 0.0436], ["Si", 0.1246, 0.8832, 0.0406], ["Ge", 0.3787, 0.6147, 0.0451], ["Si", 0.6295, 0.3834, 0.0429], ["Ge", 0.8809, 0.1108, 0.0402], ["Si", 0.6071, 0.8601, 0.039], ["Ge", 0.9009, 0.6356, 0.04], ["Si", 0.0306, 0.2221, 0.0022], ["Ge", 0.2491, 0.0222, 0.9978], ["Si", 0.9961, 0.7872, 0.9909], ["Ge", 0.2688, 0.4652, 0.0043], ["Si", 0.4888, 0.2822, 0.0014], ["Ge", 0.7747, 0.9433, 0.0011], ["Si", 0.5029, 0.7092, 0.9942], ["Ge", 0.7496, 0.5295, 0.9989], ["Al", 0.9337, 0.6046, 0.8292], ["N", 0.7334, 0.4941, 0.7564], ["O", 0.2575, 0.5052, 0.8047], ["O", 0.2993, 0.1262, 0.8676], ["Al", 0.1735, 0.373, 0.6287], ["O", 0.2749, 0.5594, 0.5199], ["O", 0.4303, 0.0939, 0.5835], ["O", 0.6723, 0.0939, 0.6306], ["Al", 0.2669, 0.4658, 0.7143], ["Al", 0.1026, 0.9398, 0.5174], ["O", 0.5128, 0.9214, 0.7868], ["O", 0.463, 0.1818, 0.8055], ["O", 0.8771, 0.8766, 0.4545], ["O", 0.4233, 0.076, 0.7293], ["O", 0.0721, 0.5846, 0.8599], ["Al", 0.8832, 0.8915, 0.7197], ["Al", 0.8182, 0.0201, 0.6392], ["Al", 0.2349, 0.6828, 0.9439], ["Al", 0.785, 0.1797, 0.7174], ["Al", 0.6791, 0.5611, 0.8085], ["O", 0.2754, 0.3709, 0.671], ["Al", 0.0933, 0.0012, 0.7657], ["Al", 0.1223, 0.4889, 0.7737], ["O", 0.7856, 0.3567, 0.6137], ["O", 0.9588, 0.3105, 0.9724], ["Nd", 0.0209, 0.4327, 0.9217], ["Al", 0.6492, 0.2565, 0.6335], ["N", 0.385, 0.3699, 0.977], ["Al", 0.1582, 0.215, 0.5456], ["O", 0.6582, 0.5205, 0.5469], ["O", 0.5344, 0.48, 0.817], ["Al", 0.9033, 0.3683, 0.516], ["O", 0.9819, 0.4532, 0.4782], ["O", 0.1286, 0.1307, 0.9761], ["O", 0.4787, 0.7123, 0.521], ["Al", 0.1862, 0.0954, 0.8319], ["Al", 0.6004, 0.0708, 0.5793], ["O", 0.7569, 0.6061, 0.6273], ["Al", 0.5129, 0.7915, 0.8195], ["Al", 0.6656, 0.986, 0.786], ["O", 0.8432, 0.7111, 0.5533], ["O", 0.9129, 0.2612, 0.7406], ["O", 0.8876, 0.6929, 0.7818], ["Al", 0.0769, 0.2307, 0.7465], ["Nd", 0.7499, 0.6831, 0.9098], ["Al", 0.2061, 0.1294, 0.9171], ["O", 0.4063, 0.5478, 0.7323], ["O", 0.1939, 0.2935, 0.9148], ["O", 0.7883, 0.2925, 0.8145], ["N", 0.1903, 0.8018, 0.499], ["N", 0.1622, 0.0476, 0.5613], ["O", 0.092, 0.7565, 0.9516], ["Nd", 0.9057, 0.1276, 0.8424], ["O", 0.5534, 0.7605, 0.6717], ["O", 0.3654, 0.398, 0.4513], ["Al", 0.4368, 0.9036, 0.9329], ["Al", 0.7903, 0.5749, 0.5728], ["Al", 0.846, 0.8417, 0.8121], ["N", 0.2821, 0.9406, 0.6456], ["O", 0.1711, 0.3601, 0.7455], ["N", 0.1486, 0.5888, 0.7272], ["Al", 0.1734, 0.7538, 0.7476], ["O", 0.6512, 0.3687, 0.8914], ["Al", 0.4232, 0.6822, 0.8911], ["O", 0.2566, 0.2889, 0.5884], ["Al", 0.5136, 0.8726, 0.5274], ["O", 0.3977, 0.6801, 0.8225], ["O", 0.9018, 0.538, 0.6909], ["O", 0.4744, 0.9443, 0.4799], ["Al", 0.4318, 0.2602, 0.5835], ["O", 0.4958, 0.323, 0.7338], ["N", 0.3187, 0.8238, 0.7287], ["O", 0.3674, 0.5197, 0.8869], ["O", 0.5672, 0.6132, 0.8892], ["N", 0.2102, 0.5232, 0.9533], ["Al", 0.6162, 0.9679, 0.8815], ["O", 0.1462, 0.1125, 0.7182], ["Nd", 0.0578, 0.6262, 0.5276], ["Al", 0.7149, 0.7487, 0.6531], ["O", 0.2581, 0.7213, 0.8878], ["Al", 0.9237, 0.2751, 0.6], ["O", 0.1042, 0.737, 0.6588], ["O", 0.0078, 0.9611, 0.6405], ["O", 0.8259, 0.5286, 0.9484], ["O", 0.6982, 0.7159, 0.4812], ["O", 0.6267, 0.6369, 0.979], ["N", 0.7949, 0.5352, 0.8502], ["N", 0.4047, 0.743, 0.9513], ["Al", 0.3118, 0.4011, 0.9238], ["Nd", 0.0809, 0.8397, 0.8688], ["O", 0.9055, 0.2961, 0.8853], ["O", 0.3746, 0.8692, 0.5577], ["O", 0.8919, 0.1168, 0.6013], ["N", 0.7532, 0.3186, 0.4975], ["Nd", 0.324, 0.1595, 0.6759], ["O", 0.0958, 0.0546, 0.8802], ["Al", 0.3691, 0.9517, 0.7601], ["Al", 0.2142, 0.6651, 0.6271], ["Al", 0.8285, 0.6234, 0.7351], ["O", 0.2034, 0.7056, 0.5759], ["Al", 0.6221, 0.362, 0.5319], ["O", 0.6416, 0.7138, 0.8061], ["O", 0.4412, 0.3139, 0.8913], ["O", 0.5768, 0.2151, 0.9675], ["Al", 0.1218, 0.8979, 0.6713], ["O", 0.4874, 0.2766, 0.6359], ["O", 0.9996, 0.269, 0.5479], ["Al", 0.5194, 0.4626, 0.8741], ["O", 0.5614, 0.1189, 0.8837], ["O", 0.9763, 0.4708, 0.7914], ["Al", 0.5771, 0.2485, 0.9157], ["N", 0.2287, 0.2817, 0.4998], ["O", 0.0554, 0.0261, 0.4745], ["O", 0.6078, 0.5175, 0.6804], ["N", 0.8656, 0.8434, 0.9699], ["N", 0.0531, 0.8773, 0.7272], ["Al", 0.4087, 0.5454, 0.7902], ["O", 0.8951, 0.7558, 0.859], ["O", 0.986, 0.9328, 0.8115], ["O", 0.3533, 0.6653, 0.6551], ["N", 0.65, 0.9344, 0.5522], ["O", 0.4554, 0.3623, 0.5392], ["O", 0.9102, 0.483, 0.5561], ["Al", 0.0508, 0.5941, 0.6796], ["O", 0.0995, 0.6255, 0.4513], ["Al", 0.8003, 0.8609, 0.5619], ["O", 0.7888, 0.9093, 0.7637], ["O", 0.131, 0.5277, 0.634], ["O", 0.0402, 0.2984, 0.6347], ["O", 0.8051, 0.7548, 0.7007], ["O", 0.4823, 0.8514, 0.8723], ["Al", 0.017, 0.0176, 0.5898], ["O", 0.1583, 0.7347, 0.8043], ["Al", 0.377, 0.8259, 0.6747], ["O", 0.6145, 0.1297, 0.4576], ["Al", 0.8517, 0.3802, 0.7743], ["Al", 0.3139, 0.7239, 0.534], ["O", 0.7812, 0.8683, 0.6227], ["O", 0.6675, 0.1225, 0.7543], ["O", 0.6131, 0.2356, 0.5705], ["Al", 0.7875, 0.3762, 0.8626], ["N", 0.0713, 0.1541, 0.7972], ["N", 0.7188, 0.3065, 0.6872], ["Al", 0.4849, 0.616, 0.6849], ["Al", 0.3294, 0.415, 0.5085], ["Al", 0.6222, 0.4046, 0.7205], ["N", 0.3075, 0.0055, 0.9435], ["O", 0.5976, 0.924, 0.9345], ["Al", 0.5157, 0.1843, 0.7559], ["Al", 0.7723, 0.463, 0.659], ["N", 0.73, 0.9592, 0.8403], ["O", 0.8354, 0.0369, 0.6949], ["Al", 0.4364, 0.1852, 0.8565], ["O", 0.5508, 0.502, 0.4751], ["Al", 0.5993, 0.62, 0.5062], ["Al", 0.3069, 0.983, 0.5875], ["O", 0.2409, 0.9845, 0.7945], ["O", 0.9582, 0.9189, 0.5503], ["Al", 0.2229, 0.6281, 0.8406]]}, "definitions": "The barrier for holes is the channel's valence edge less the insulator's, and that for electrons is the insulator's conduction edge less the channel's. By our own rule, the glass's valence edge passes over one filled level for every 20 anions, which in oxides usually puts it 0.2 to 0.7 eV under the highest, and with nitrogen can put it further. Its conduction edge passes over up to as many empty levels that are spread over fewer than ten atoms.", "run_times": ["r²SCAN and HSE06 on the channel's crystal in our DFT code (8 atoms): 40 s on 16 vCPUs (AMD EPYC).", "melt, quench and vibrations of the glass with PET-MAD, 6 runs (123 atoms): 3,201 to 4,872 s each on 4 vCPUs (AMD EPYC).", "r²SCAN relaxation of the glass in our DFT code, 6 runs (123 atoms): 141 to 257 s each on 16 vCPUs (AMD EPYC, Intel Xeon).", "levels of the glass in our DFT code, once with HSE06 and twice with dielectric-dependent PBE0, 6 runs (123 atoms): 137 to 252 s each on 16 vCPUs (AMD EPYC, Intel Xeon).", "melt and quench of the insulator on the channel with PET-MAD, 10 runs (247 atoms): 1,049 to 2,420 s each on 16 vCPUs (AMD EPYC).", "r²SCAN relaxation of the stack in our DFT code, 10 runs (247 atoms): 175 to 553 s each on 16 vCPUs (AMD EPYC, Intel Xeon)."]}